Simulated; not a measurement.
{"formula": "OsC4O4Cl2", "space_group": "C2/c", "property": "band gap", "method": {"name": "HSE06, without phonons or spin–orbit coupling, but for the values that name the coupling", "program": "dft", "known_error": "In our tests on crystals of molecules or rare-gas atoms, HSE06's gap was 2 to 4.6 eV narrower than our G₀W₀'s and 3.8 narrower than one measured band gap, though 0.3 above one edge of absorption."}, "notes": ["If this gap lies between the filled and the empty d levels of Os, excitations within that shell can absorb light far below it.", "The change that spin–orbit coupling makes to the gap is from HSE06 made self-consistent with it.", "Coordinates of k are in the reciprocal axes of the conventional cell."], "values": {"band_gap_eV": 4.22, "gap_type": "direct", "valence_top_at": "Γ", "conduction_bottom_at": "Γ", "least_direct_gap_eV": 4.22, "band_gap_with_spin_orbit_eV": 4.13, "least_direct_gap_with_spin_orbit_eV": 4.13}, "structure": {"cell": {"a": 6.549, "b": 10.159, "c": 11.418, "beta": 96.11}, "sites": [["Os", "4e", 0, 0.0703, 0.25], ["C", "8f", 0.0919, 0.2024, 0.1499], ["C", "8f", 0.2257, 0.4339, 0.6587], ["O", "8f", 0.0646, 0.4335, 0.6124], ["O", "8f", 0.1426, 0.2844, 0.0918], ["Cl", "8f", 0.1297, 0.8972, 0.1302]], "relaxed_in": "r²SCAN+rVV10", "starting_structure": "a measured one from the Crystallography Open Database"}, "ground_state": {"method": "r²SCAN+rVV10", "program": "dft", "energy_above_hull_meV_per_atom": 98, "band_gap_eV": 3.26, "band_gap_with_spin_orbit_eV": 3.19, "magnetic_order": "none"}, "notes_on_the_results": {"notes": ["The valence bands are as high at a point near k = (0.15, 0.34, 0.26), to within 0.01 eV."]}, "run_times": {"this_property": ["HSE06 single point with band energies, 2 runs (22 atoms): 11 s (12 k-points, bands at 1 k-point) and 23 s (18 k-points, bands at 5 k-points) on 16 vCPUs.", "HSE06+SOC single point with band energies (22 atoms, 12 k-points, bands at 1 k-point): 42 s on 32 vCPUs (AMD EPYC).", "Together these used 31 vCPU-minutes."]}}